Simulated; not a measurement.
{"material": "amorphous Ti₄₈Ni₃₇Zr₁₅", "family": "amorphous metals", "design": {"base": "Ti", "second": "Zr", "second_percent": 15, "third": "Ni", "third_percent": 37, "fourth": null, "fourth_percent": 0}, "nominal_atomic_percent": {"Ni": 37.0, "Ti": 48.0, "Zr": 15.0}, "method": "One cell of this glass, which learned potentials quenched from the melt and DFT then relaxed. One cell's values scatter about the glass's. So fast a quench leaves more disorder than a real glass has, and the composition may really crystallise or unmix. VASP then calculated the cells in r²SCAN at one k-point, without spin. A cell counts as relaxed if no force is over 0.15 eV/Å. For the moduli, our DFT code relaxed the atoms of this cell further, to a tolerance of 0.01 eV/Å, in r²SCAN at one k-point, at VASP's volume and with spin treated as in VASP. No atom moved by more than 0.08 Å. Our DFT code then relaxed the atoms again under each of six strains, at ±1%. A cell gives no moduli if an atom then moves by over 0.15 Å. One k-point is coarse for a metal, so a finer mesh could move the moduli either way. The moduli are Voigt's averages, an upper bound. Neighbours are counted within the mean of their solid-angle shells, and their means are over the atoms. The mean bond length averages each kind of bond's median. The formation energy is from the elements' crystals and molecules, whose runs had their own cutoff and k-meshes, with no correction.", "check_against_measurements": {"summary": "Against measurements on amorphous metals, this method's mean error, and its root-mean-square error in a change, were: density 3% high and 9% (31 cases); Young's modulus 9% low and 17% (58 cases, and 2 with no value). Over amorphous materials of all sorts, they were 1% high and 2% for 50 bond lengths, and 1% high and 13% for 53 coordination numbers. No formation energy or thermal conductivity was compared. Magnetisations were compared almost only for alloys rich in Fe, Co and Ni. The spins start parallel, so a dilute alloy can keep a moment here and really be no ferromagnet, as Co₄₅Y₅₅ did, with 0.12 T. Moduli for which DFT relaxed the atoms under strain, as here, weren't compared with measurements. In those that were, a learned potential proposed how the atoms shift, which relaxes them less fully, and so gives stiffer values. So this record's method is probably further below measured moduli, on average, than that comparison shows.", "properties": {"density": {"bar": "missed, with an error in a change of 9%, against a bar of 5.5% and 80% for predicting no change", "least_change_taken_as_resolved": "10%"}, "Young's modulus": {"bar": "unchecked", "least_change_taken_as_resolved": "22%"}}}, "atoms_in_the_cell": {"Ni": 37, "Ti": 48, "Zr": 15}, "density_g_per_cm3": 6.304, "youngs_modulus_gpa": 84.391, "mean_coordination": 12.4, "mean_bond_length_angstrom": 2.809, "formation_energy_ev_per_atom": -0.207, "bulk_modulus_gpa": 135.168, "shear_modulus_gpa": 30.227, "failures": [], "structure_from_the_learned_potential": {"cubic_cell_side_angstrom": 11.569, "positions_angstrom": {"Ni": [[3.36, 10.142, 2.244], [6.907, 9.982, 7.18], [11.03, 6.401, 6.397], [10.264, 5.922, 3.952], [4.54, 6.79, 5.507], [0.861, 5.582, 2.506], [6.583, 1.808, 9.335], [0.776, 3.103, 0.901], [10.795, 3.575, 9.751], [0.208, 7.897, 1.482], [2.611, 6.491, 3.865], [3.207, 4.434, 9.719], [5.194, 11.134, 9.021], [2.316, 6.7, 9.009], [9.641, 3.87, 0.594], [8.754, 9.219, 5.645], [6.553, 0.581, 2.471], [9.195, 1.556, 8.985], [3.645, 0.686, 6.819], [8.98, 1.399, 5.555], [3.707, 8.734, 9.283], [1.526, 9.204, 8.085], [6.459, 10.533, 0.069], [4.155, 1.844, 4.527], [11.483, 2.084, 4.673], [3.279, 2.519, 0.421], [10.763, 7.95, 10.893], [0.158, 0.92, 2.381], [6.065, 7.982, 0.47], [3.176, 4.531, 7.189], [1.595, 9.627, 5.505], [1.951, 2.203, 8.04], [0.013, 1.193, 9.031], [5.605, 4.19, 8.601], [7.365, 5.222, 7.112], [6.575, 7.541, 7.1], [1.014, 9.834, 2.847]], "Ti": [[7.71, 10.93, 4.401], [6.079, 8.891, 9.47], [2.153, 0.077, 4.105], [10.954, 3.716, 2.746], [9.251, 11.259, 7.189], [4.69, 6.399, 7.93], [7.731, 7.208, 2.859], [2.054, 2.63, 2.979], [8.152, 3.584, 10.01], [6.807, 2.11, 4.532], [8.219, 4.365, 2.733], [7.806, 11.265, 9.746], [9.602, 8.88, 3.111], [3.635, 4.544, 4.496], [10.851, 2.464, 7.087], [5.079, 3.197, 6.409], [4.231, 0.798, 2.265], [4.213, 2.16, 8.83], [6.233, 8.538, 4.949], [9.707, 5.773, 10.499], [11.005, 10.207, 1.08], [10.042, 6.336, 1.638], [0.441, 7.683, 4.01], [4.969, 11.068, 4.655], [8.747, 6.852, 5.579], [5.0, 0.889, 11.206], [9.657, 4.99, 7.842], [3.489, 8.743, 4.191], [2.552, 7.663, 1.706], [7.761, 2.852, 7.256], [0.968, 4.573, 8.2], [7.265, 5.468, 0.617], [6.213, 0.622, 6.922], [7.445, 2.038, 0.545], [0.967, 11.513, 6.999], [0.705, 4.751, 5.066], [5.367, 3.678, 11.006], [11.039, 8.956, 6.578], [2.137, 2.48, 5.788], [1.879, 0.285, 0.83], [9.333, 3.953, 5.168], [8.404, 10.979, 1.429], [5.885, 9.61, 2.411], [11.51, 7.233, 8.733], [3.023, 4.77, 1.546], [4.154, 9.71, 0.022], [1.555, 2.619, 10.326], [6.494, 5.235, 4.936]], "Zr": [[4.093, 9.588, 6.977], [10.394, 1.434, 11.458], [0.939, 5.562, 11.275], [1.609, 8.76, 10.858], [8.465, 8.466, 0.032], [2.093, 7.026, 6.47], [5.096, 6.611, 2.62], [9.236, 1.618, 2.919], [10.852, 11.056, 4.504], [10.847, 10.342, 9.526], [4.206, 6.578, 10.971], [2.541, 11.38, 9.463], [5.451, 3.46, 2.379], [7.049, 6.189, 9.557], [8.809, 8.349, 8.352]]}}, "structure_relaxed_by_dft": {"cubic_cell_side_angstrom": 11.542, "positions_angstrom": {"Ni": [[3.365, 10.173, 2.147], [6.836, 9.943, 7.066], [10.963, 6.469, 6.283], [10.251, 5.963, 3.887], [4.482, 6.731, 5.492], [0.847, 5.512, 2.455], [6.56, 1.765, 9.296], [0.731, 3.162, 0.893], [10.768, 3.58, 9.757], [0.351, 7.836, 1.465], [2.671, 6.359, 3.781], [3.241, 4.33, 9.436], [5.166, 11.082, 9.084], [2.364, 6.658, 8.892], [9.605, 3.903, 0.551], [8.68, 9.179, 5.549], [6.52, 0.562, 2.414], [9.172, 1.571, 8.975], [3.608, 0.7, 6.859], [8.924, 1.401, 5.509], [3.724, 8.632, 9.219], [1.504, 9.166, 8.024], [6.552, 10.459, 0.073], [4.076, 1.852, 4.665], [11.39, 2.119, 4.644], [3.269, 2.449, 0.411], [10.828, 7.887, 10.893], [0.037, 0.924, 2.342], [6.116, 7.928, 0.467], [3.008, 4.734, 6.945], [1.556, 9.603, 5.476], [2.034, 2.294, 8.041], [0.058, 1.21, 9.047], [5.772, 4.156, 8.746], [7.492, 5.336, 7.368], [6.512, 7.524, 7.055], [1.064, 9.829, 2.885]], "Ti": [[7.665, 10.921, 4.362], [6.085, 8.869, 9.32], [2.154, 0.083, 4.153], [10.797, 3.728, 2.692], [9.11, 11.249, 7.128], [4.754, 6.273, 7.911], [7.704, 7.394, 2.676], [1.911, 2.682, 3.001], [8.136, 3.596, 9.896], [6.623, 2.164, 4.667], [8.063, 4.613, 3.057], [7.824, 11.247, 9.762], [9.681, 8.897, 3.117], [3.728, 4.382, 4.488], [10.787, 2.4, 7.092], [4.899, 3.187, 6.722], [4.184, 0.903, 2.43], [4.212, 1.969, 8.981], [6.125, 8.501, 4.924], [9.694, 5.84, 10.376], [11.102, 10.131, 1.069], [10.021, 6.393, 1.616], [0.525, 7.642, 3.909], [4.951, 11.052, 4.693], [8.651, 6.789, 5.436], [4.995, 0.714, 11.356], [9.755, 5.022, 7.785], [3.436, 8.769, 4.121], [2.7, 7.563, 1.661], [7.711, 2.932, 7.205], [0.935, 4.557, 8.149], [7.33, 5.139, 0.684], [6.213, 0.616, 6.963], [7.468, 2.006, 0.447], [1.059, 11.5, 6.974], [0.701, 4.763, 4.991], [5.311, 3.545, 11.02], [10.934, 8.949, 6.46], [1.996, 2.482, 5.779], [1.899, 0.328, 0.9], [9.333, 3.958, 5.258], [8.476, 10.978, 1.423], [5.807, 9.628, 2.415], [11.529, 7.276, 8.651], [3.029, 4.716, 1.549], [4.25, 9.564, 11.535], [1.553, 2.667, 10.3], [6.395, 5.08, 5.277]], "Zr": [[4.022, 9.601, 6.964], [10.379, 1.445, 11.433], [0.961, 5.551, 11.197], [1.673, 8.704, 10.801], [8.517, 8.587, 11.468], [2.069, 7.071, 6.355], [5.223, 6.514, 2.618], [9.026, 1.706, 2.888], [10.813, 11.143, 4.482], [10.829, 10.32, 9.442], [4.218, 6.433, 10.927], [2.432, 11.34, 9.557], [5.543, 3.376, 2.302], [7.043, 6.327, 9.77], [8.803, 8.273, 8.278]]}}, "run_times": ["tight r²SCAN relaxation in our DFT code, 6 runs (100 atoms): 38 to 96 s each on 16 vCPUs (AMD EPYC).", "r²SCAN relaxations in our DFT code at a strain of each sign, 32 runs (100 atoms): 73 to 294 s each on 16 vCPUs (AMD EPYC, Intel Xeon)."]}